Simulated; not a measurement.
{"formula": "Tl2CuNpCl8", "space_group": "P2/m", "property": "magnetic ground state among collinear orders", "method": {"name": "r²SCAN+rVV10", "program": "dft", "known_error": "On compounds of Ce, Yb and the actinides in our tests, it told rightly whether a magnet has a net moment or is an antiferromagnet in 29 of 41, and gave moments to 30 of 43 that have no magnetic order."}, "notes": ["The moments are spins alone, and a site's is that within a sphere whose radius is about 0.4 of its atom's shortest bond.", "A label such as Cl1 counts that element's sites, in the structure's order.", "The values with spin–orbit coupling rest on a further run, with no atom moved and the spins started along c. All the others leave it out. A small change in an actinide's spin doesn't show that the coupling matters little.", "r²SCAN binds monovalent Cu in halides too weakly against divalent Cu and the metal, by 0.3 to 0.5 eV for each Cu atom in our tests against measurement. So it makes the real CuCl, CuBr and CuI unstable, and halides with less Cu too stable.", "A partly filled 5f shell has several states in r²SCAN, and a calculation can end in one that is up to 0.1 eV per atom above the lowest, with another gap and another ranking of the magnetic orders.", "The moments on neptunium are the spins alone, without the orbital moment, which opposes the spin and is usually as large or larger. The real moments on neptunium, and their order, may be quite different, or they may vanish.", "r²SCAN puts the filled 5f levels of neptunium too high and the empty ones too low, so the real gap may be much wider than r²SCAN's, as it was by 1.5 to 2 eV in our tests of three dioxides."], "caution": "Some of these results are doubtful; see the notes after them.", "structure": {"cell": {"a": 6.96, "b": 7.83, "c": 6.368, "beta": 91.8}, "sites": [["Tl", "2i", 0, 0.2231, 0], ["Cu", "1g", 0.5, 0, 0.5], ["Np", "1h", 0.5, 0.5, 0.5], ["Cl", "2m", 0.2184, 0, 0.3373], ["Cl", "2n", 0.1707, 0.5, 0.2955], ["Cl", "4o", 0.3821, 0.2541, 0.7439]], "relaxed_in": "r²SCAN+rVV10", "starting_structure": "a calculated one from the Alexandria database"}, "values": {"magnetic_order": "antiferromagnetic", "kind_of_order_is_decided_in_this_method": true, "net_moment_μB_per_formula_unit": 0.0, "site_moments_μB": {"Cu": [0.58, -0.58], "Np": [2.85, -2.85], "Cl1": [0.06, -0.06], "Cl3": [0.05, -0.05]}, "with_spin_orbit": {"sizes_of_spin_moments_μB": {"Cu": 0.57, "Np": 2.7}}, "without_it_on_the_same_k_points": {"sizes_of_spin_moments_μB": {"Cu": 0.58, "Np": 2.85}}, "list_of_orders": [{"order": "the ground state's order (spins opposed in all of the Cu–Np pairs at 3.92 Å, all of the Cu–Cu pairs at 6.37 Å and all at 6.96 Å)", "energy_meV_per_magnetic_atom": -2.3}, {"order": "spins opposed in all of the Cu–Np pairs at 3.92 Å, all of the Cu–Cu pairs at 6.37 Å and none at 6.96 Å", "energy_meV_per_magnetic_atom": -2.3}, {"order": "spins opposed in half of the Cu–Np pairs at 3.92 Å, all of the Cu–Cu pairs at 6.37 Å and none at 6.96 Å", "energy_meV_per_magnetic_atom": -2.1}, {"order": "Cu opposed to Np (spins opposed in all of the Cu–Np pairs at 3.92 Å, none of the Cu–Cu pairs at 6.37 Å and none at 6.96 Å)", "energy_meV_per_magnetic_atom": 0}]}, "ground_state": {"method": "r²SCAN+rVV10", "program": "dft", "energy_above_hull_meV_per_atom": 92}, "notes_on_the_results": {"notes": ["By their coarse meshes of k-points, the list's energies can be several meV off.", "The crystal's relaxation moved far from the starting structure.", "Spins are opposed in all of the Cu–Np pairs at 3.92 Å.", "This is the lowest state found from 18 collinear starts. The list's distances and energies, per Cu or Np atom, are from rougher runs with fewer k-points, on the structure relaxed from parallel spins. With the full k-points, and relaxed only where that promised a gain, this state lies 2.2 meV per Cu or Np atom below the state that parallel spins led to. Relaxing this order promised next to no gain, so its structure is the one to which the parallel start relaxed. Some spins of a parallel start turned over by themselves, so there is no relaxed parallel state to compare with. The list leaves out further states, from −2.1 up."]}}